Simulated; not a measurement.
{"material": "monolayer ZrS₂ on TiN(110)", "family": "contacts to monolayer semiconductors", "design": {"channel": "ZrS2", "contact": "TiN", "face": "(110)"}, "system": "monolayer ZrS₂ on TiN(110)", "channel": "ZrS₂", "contact": "TiN", "contact_structure": "rock salt", "contact_face": "(110)", "method": "One unstrained sheet on a slab of the contact, relaxed in r²SCAN+rVV10 by our DFT code, with 0.1 eV of Gaussian smearing, from a structure that the learned potential PET-MAD had chosen and relaxed. The free sheet's HSE06 band edges, with spin–orbit shifts from r²SCAN in VASP, are placed by the electrostatic potential at the sheet's innermost atoms. The values are the cells' weighted mean.", "check_against_measurements": {"summary": "Against published spectra of 18 monolayers on clean conductors (such as those of Bruix et al.), hole barriers were 0.20 eV off (root mean square, and 0.64 at worst), and the change from one channel to another 0.13 eV off, while three monolayer transistors' electron barriers (Xing et al. and Liu et al.) were 0.16 to 0.63 eV under the calculated ones. The change from one contact to another is much less sure: in those spectra it was 0.23 eV off, no better than predicting no change (0.20), and in devices, mostly of thicker flakes that were calculated as one sheet, it was 0.34 eV off against 0.42, a gain that rests on one laboratory's series, with only 5 of 14 large calculated changes measured at half their size or more. One more measured contact gave no result, as its relaxation didn't settle. A later comparison, with one spectrum each of MoSSe, WSSe, PtTe₂, phosphorene, arsenene and PbI₂ (such as that of Sakano et al.), was worse: their hole barriers were 0.38 eV off (0.73 for phosphorene), and a change of channel 0.41 eV, against 0.73 for predicting none. Beyond those, only the dichalcogenides of Mo and W, PtSe₂, InSe and GaSe were compared. The other properties, the metallic compounds and most of the other contacts weren't.", "properties": {"electron barrier": {"bar": "missed, with an error of 0.23 eV in a change of contact in spectra, against 0.20 for predicting no change, though it met the bar in devices and, over all the spectra, for a change of channel", "least_change_taken_as_resolved": "0.45 eV"}, "hole barrier": {"bar": "missed, with an error of 0.23 eV in a change of contact in spectra, against 0.20 for predicting no change, though it met the bar in devices and, over all the spectra, for a change of channel", "least_change_taken_as_resolved": "0.45 eV"}}, "failed": {"a barrier's change between two contacts, against spectra": "an error in a change of 0.23 eV, against a bar of 0.40 and 0.20 for predicting no change, though it beat that against devices"}}, "limits": "This is an ideal, clean and static contact to an undoped sheet, unlike a metal that is evaporated straight onto one. The free sheet's edges are moved rigidly, which leaves out the contact's screening of the gap and the mixing of their states. Barriers read from transistors can be far lower. Only pure Fe, Co and Ni have spin, and no charge density wave is looked for, though a contact's free top layer can relax into one. The sheet can shift one thin slab's work function by up to about 0.3 eV.", "caution": "Some of these results are doubtful; see the notes after them.", "definitions": "The electron barrier is the sheet's conduction edge less the Fermi level, and the hole barrier the Fermi level less its valence edge. The spacing is between the two facing planes of atoms. The work of separation parts the two without letting either relax.", "free_sheet": {"structure": "1T", "lattice_A": [3.678, 3.678], "ionisation_energy_eV": 7.059, "electron_affinity_eV": 5.073}, "values": {"electron_barrier_eV": 0.316, "hole_barrier_eV": 1.67, "work_function_of_slab_underside_eV": 3.094, "vacuum_level_change_on_adding_sheet_eV": 2.108, "rigid_work_of_separation_J_per_m2": 1.729, "spacing_between_outer_planes_A": 2.411}, "cells": [{"contact_thickness": "6 planes", "contact_strains": [0.0392, -0.0255], "area_A2": 140.59, "weight": 0.5, "values": {"electron_barrier_eV": 0.314, "hole_barrier_eV": 1.673, "work_function_of_slab_underside_eV": 3.074, "vacuum_level_change_on_adding_sheet_eV": 2.127, "rigid_work_of_separation_J_per_m2": 1.709, "spacing_between_outer_planes_A": 2.414}, "largest_force_eV_per_A": 0.018, "structure_from_learned_potential": {"cell_A": [[-0.0, 12.741, 0.0], [-11.034, -6.371, 0.0], [0.0, 0.0, 26.887]], "symbols": ["Zr", "S", "S", "Zr", "S", "S", "Zr", "S", "S", "Zr", "S", "S", "Zr", "S", "S", "Zr", "S", "S", "Zr", "S", "S", "Zr", "S", "S", "Zr", "S", "S", "Zr", "S", "S", "Zr", "S", "S", "Zr", "S", "S", "Ti", "Ti", "Ti", "Ti", "Ti", "Ti", "Ti", "Ti", "Ti", "Ti", "Ti", "N", "N", "N", "N", "N", "N", "N", "N", "N", "N", "N", "Ti", "Ti", "Ti", "Ti", "Ti", "Ti", "Ti", "Ti", "Ti", "Ti", "Ti", "N", "N", "N", "N", "N", "N", "N", "N", "N", "N", "N", "Ti", "Ti", "Ti", "Ti", "Ti", "Ti", "Ti", "Ti", "Ti", "Ti", "Ti", "N", "N", "N", "N", "N", "N", "N", "N", "N", "N", "N", "Ti", "Ti", "Ti", "Ti", "Ti", "Ti", "Ti", "Ti", "Ti", "Ti", "Ti", "N", "N", "N", "N", "N", "N", "N", "N", "N", "N", "N", "Ti", "Ti", "Ti", "Ti", "Ti", "Ti", "Ti", "Ti", "Ti", "Ti", "Ti", "N", "N", "N", "N", "N", "N", "N", "N", "N", "N", "N", "Ti", "Ti", "Ti", "Ti", "Ti", "Ti", "Ti", "Ti", "Ti", "Ti", "Ti", "N", "N", "N", "N", "N", "N", "N", "N", "N", "N", "N"], "positions_A": [[-14.946, 4.033, 18.548], [-15.076, 6.242, 19.868], [-13.29, 5.054, 16.945], [-11.372, 4.0, 18.252], [-11.152, 6.183, 19.548], [-9.72, 5.039, 16.458], [-13.215, 7.182, 18.403], [-13.101, 9.34, 19.797], [-11.614, 8.133, 16.575], [-14.976, 10.439, 18.404], [-15.082, 12.562, 19.84], [-13.184, 11.458, 16.927], [-9.516, 7.218, 17.86], [-9.392, 9.236, 19.416], [-7.392, 8.265, 16.482], [-11.356, 10.309, 18.221], [-11.168, 12.417, 19.694], [-9.505, 11.376, 16.65], [-13.14, 13.523, 18.507], [-13.042, 15.716, 19.887], [-11.472, 14.523, 16.783], [-5.685, 7.283, 18.196], [-5.921, 9.343, 19.699], [-3.76, 8.379, 16.967], [-7.554, 10.406, 18.069], [-7.654, 12.481, 19.551], [-5.586, 11.564, 16.798], [-9.484, 13.566, 18.158], [-9.37, 15.737, 19.46], [-7.625, 14.668, 16.64], [-5.759, 13.685, 18.292], [-5.972, 15.845, 19.62], [-3.924, 14.748, 16.911], [-7.617, 16.9, 17.945], [-7.704, 18.948, 19.375], [-5.533, 17.973, 16.59], [0.083, 0.054, 14.424], [-1.95, 2.302, 14.346], [-5.039, -0.607, 14.309], [-7.995, -3.495, 14.282], [-0.981, 7.564, 14.307], [-4.079, 4.638, 14.368], [-7.035, 1.744, 14.254], [-10.017, -1.16, 14.248], [-3.015, 9.846, 14.342], [-6.084, 6.911, 14.421], [-9.05, 4.086, 14.277], [-4.537, 8.402, 14.29], [-6.557, -2.054, 14.263], [-9.526, -4.926, 14.285], [-1.483, 11.287, 14.286], [-5.526, 3.165, 14.3], [-8.527, 0.286, 14.249], [-0.493, 3.789, 14.285], [-3.515, 0.826, 14.32], [-7.524, 5.512, 14.279], [-10.491, 2.636, 14.264], [-2.497, 6.128, 14.316], [-8.526, 6.664, 12.972], [-10.537, -3.756, 12.991], [-2.488, -0.297, 13.038], [-5.516, 9.541, 13.002], [-9.529, 1.455, 12.984], [-1.534, 4.941, 13.03], [-4.492, 2.014, 13.028], [-7.526, -0.868, 12.984], [-0.507, 10.158, 13.006], [-3.533, 7.248, 13.039], [-6.52, 4.344, 12.99], [-2.013, 8.696, 12.999], [-4.006, -1.746, 12.998], [-7.018, 8.099, 12.95], [-10.033, 5.224, 12.948], [-3.012, 3.476, 13.007], [-6.006, 0.565, 12.969], [-9.031, -2.314, 12.946], [-0.998, 1.163, 12.979], [-5.019, 5.784, 12.985], [-8.019, 2.893, 12.946], [-0.013, 6.386, 12.968], [-6.019, 6.95, 11.444], [-8.025, -3.475, 11.444], [0.0, 12.741, 11.444], [-3.009, 9.846, 11.444], [-7.022, 1.738, 11.444], [-10.031, -1.158, 11.444], [-2.006, 2.317, 11.444], [-5.016, -0.579, 11.444], [-9.028, 4.054, 11.444], [-1.003, 7.529, 11.444], [-4.012, 4.633, 11.444], [-10.533, 2.606, 11.417], [-1.505, 11.294, 11.417], [-4.514, 8.398, 11.417], [-7.523, 5.502, 11.417], [-0.502, 3.764, 11.417], [-3.511, 0.869, 11.417], [-6.52, -2.027, 11.417], [-9.53, -4.923, 11.417], [-2.508, 6.081, 11.417], [-5.517, 3.185, 11.417], [-8.527, 0.29, 11.417], [-3.511, 7.239, 9.924], [-5.517, -3.185, 9.924], [-8.527, 6.66, 9.924], [-0.502, 10.135, 9.924], [-4.514, 2.027, 9.924], [-7.523, -0.869, 9.924], [-10.533, -3.764, 9.924], [-2.508, -0.29, 9.924], [-6.52, 4.344, 9.924], [-9.53, 1.448, 9.924], [-1.505, 4.923, 9.924], [-8.025, 2.896, 9.961], [-10.031, 5.212, 9.961], [-2.006, 8.687, 9.961], [-5.016, 5.792, 9.961], [-9.028, -2.317, 9.961], [-1.003, 1.158, 9.961], [-4.012, -1.738, 9.961], [-7.022, 8.108, 9.961], [-11.034, 0.0, 9.961], [-3.009, 3.475, 9.961], [-6.019, 0.579, 9.961], [-1.003, 7.529, 8.385], [-3.009, 9.846, 8.385], [-6.019, 6.95, 8.385], [-9.028, 4.054, 8.385], [-2.006, 2.317, 8.385], [-5.016, -0.579, 8.385], [-8.025, -3.475, 8.385], [0.0, 0.0, 8.385], [-4.012, 4.633, 8.385], [-7.022, 1.738, 8.385], [-10.031, -1.158, 8.385], [-5.517, 3.185, 8.428], [-7.523, 5.502, 8.428], [-10.533, 2.606, 8.428], [-2.508, 6.081, 8.428], [-6.52, -2.027, 8.428], [-9.53, -4.923, 8.428], [-1.505, 11.294, 8.428], [-4.514, 8.398, 8.428], [-8.527, 0.29, 8.428], [-0.502, 3.764, 8.428], [-3.511, 0.869, 8.428], [-9.53, 1.448, 7.161], [-0.502, 10.135, 7.161], [-3.511, 7.239, 7.161], [-6.52, 4.344, 7.161], [-10.533, -3.764, 7.161], [-2.508, -0.29, 7.161], [-5.517, 9.556, 7.161], [-8.527, 6.66, 7.161], [-1.505, 4.923, 7.161], [-4.514, 2.027, 7.161], [-7.523, -0.869, 7.161], [-3.009, 3.475, 7.0], [-5.016, 5.792, 7.0], [-8.025, 2.896, 7.0], [0.0, 6.371, 7.0], [-4.012, -1.738, 7.0], [-7.022, 8.108, 7.0], [-10.031, 5.212, 7.0], [-2.006, 8.687, 7.0], [-6.019, 0.579, 7.0], [-9.028, -2.317, 7.0], [-1.003, 1.158, 7.0]]}, "structure_after_dft": {"cell_A": [[-0.0, 12.741, 0.0], [-11.034, -6.371, 0.0], [0.0, 0.0, 26.887]], "symbols": ["Zr", "S", "S", "Zr", "S", "S", "Zr", "S", "S", "Zr", "S", "S", "Zr", "S", "S", "Zr", "S", "S", "Zr", "S", "S", "Zr", "S", "S", "Zr", "S", "S", "Zr", "S", "S", "Zr", "S", "S", "Zr", "S", "S", "Ti", "Ti", "Ti", "Ti", "Ti", "Ti", "Ti", "Ti", "Ti", "Ti", "Ti", "N", "N", "N", "N", "N", "N", "N", "N", "N", "N", "N", "Ti", "Ti", "Ti", "Ti", "Ti", "Ti", "Ti", "Ti", "Ti", "Ti", "Ti", "N", "N", "N", "N", "N", "N", "N", "N", "N", "N", "N", "Ti", "Ti", "Ti", "Ti", "Ti", "Ti", "Ti", "Ti", "Ti", "Ti", "Ti", "N", "N", "N", "N", "N", "N", "N", "N", "N", "N", "N", "Ti", "Ti", "Ti", "Ti", "Ti", "Ti", "Ti", "Ti", "Ti", "Ti", "Ti", "N", "N", "N", "N", "N", "N", "N", "N", "N", "N", "N", "Ti", "Ti", "Ti", "Ti", "Ti", "Ti", "Ti", "Ti", "Ti", "Ti", "Ti", "N", "N", "N", "N", "N", "N", "N", "N", "N", "N", "N", "Ti", "Ti", "Ti", "Ti", "Ti", "Ti", "Ti", "Ti", "Ti", "Ti", "Ti", "N", "N", "N", "N", "N", "N", "N", "N", "N", "N", "N"], "positions_A": [[-14.921, 4.041, 18.577], [-15.105, 6.266, 19.829], [-13.28, 5.058, 16.946], [-11.35, 4.007, 18.24], [-11.173, 6.194, 19.544], [-9.712, 5.069, 16.442], [-13.232, 7.19, 18.394], [-13.124, 9.338, 19.803], [-11.587, 8.176, 16.589], [-14.977, 10.444, 18.383], [-15.082, 12.571, 19.82], [-13.154, 11.495, 16.95], [-9.51, 7.204, 17.884], [-9.372, 9.255, 19.392], [-7.392, 8.251, 16.465], [-11.366, 10.316, 18.253], [-11.161, 12.422, 19.725], [-9.55, 11.417, 16.669], [-13.118, 13.541, 18.533], [-13.032, 15.737, 19.91], [-11.478, 14.551, 16.802], [-5.671, 7.285, 18.17], [-5.92, 9.355, 19.665], [-3.731, 8.393, 16.968], [-7.551, 10.42, 18.025], [-7.618, 12.483, 19.518], [-5.549, 11.522, 16.774], [-9.468, 13.58, 18.173], [-9.362, 15.746, 19.463], [-7.666, 14.671, 16.616], [-5.773, 13.702, 18.163], [-5.957, 15.815, 19.573], [-3.87, 14.779, 16.861], [-7.621, 16.901, 17.914], [-7.67, 18.948, 19.366], [-5.528, 17.949, 16.576], [0.071, 0.018, 14.385], [-1.966, 2.298, 14.356], [-5.026, -0.617, 14.335], [-8.007, -3.492, 14.299], [-0.985, 7.574, 14.342], [-4.079, 4.63, 14.367], [-7.033, 1.741, 14.28], [-10.015, -1.163, 14.28], [-3.014, 9.846, 14.374], [-6.082, 6.939, 14.4], [-9.042, 4.053, 14.303], [-4.543, 8.396, 14.275], [-6.549, -2.048, 14.251], [-9.523, -4.921, 14.282], [-1.479, 11.293, 14.276], [-5.522, 3.168, 14.294], [-8.526, 0.286, 14.243], [-0.498, 3.788, 14.287], [-3.511, 0.826, 14.296], [-7.522, 5.509, 14.275], [-10.499, 2.628, 14.262], [-2.509, 6.116, 14.297], [-8.526, 6.656, 12.987], [-10.531, -3.764, 13.0], [-2.491, -0.296, 13.042], [-5.515, 9.541, 13.008], [-9.526, 1.451, 12.994], [-1.528, 4.931, 13.05], [-4.497, 2.016, 13.031], [-7.52, -0.874, 12.995], [-0.507, 10.15, 13.008], [-3.525, 7.243, 13.048], [-6.528, 4.345, 12.996], [-2.014, 8.699, 12.989], [-4.004, -1.749, 12.981], [-7.024, 8.099, 12.954], [-10.026, 5.218, 12.958], [-3.012, 3.473, 12.997], [-6.002, 0.56, 12.964], [-9.035, -2.312, 12.942], [-0.996, 1.158, 12.984], [-5.025, 5.791, 12.989], [-8.017, 2.891, 12.938], [-0.016, 6.386, 12.966], [-6.019, 6.95, 11.473], [-8.025, -3.475, 11.473], [0.0, 12.741, 11.473], [-3.009, 9.846, 11.473], [-7.022, 1.738, 11.473], [-10.031, -1.158, 11.473], [-2.006, 2.317, 11.473], [-5.016, -0.579, 11.473], [-9.028, 4.054, 11.473], [-1.003, 7.529, 11.473], [-4.012, 4.633, 11.473], [-10.533, 2.606, 11.417], [-1.505, 11.294, 11.417], [-4.514, 8.398, 11.417], [-7.523, 5.502, 11.417], [-0.502, 3.764, 11.417], [-3.511, 0.869, 11.417], [-6.52, -2.027, 11.417], [-9.53, -4.923, 11.417], [-2.508, 6.081, 11.417], [-5.517, 3.185, 11.417], [-8.527, 0.29, 11.417], [-3.511, 7.239, 9.924], [-5.517, -3.185, 9.924], [-8.527, 6.66, 9.924], [-0.502, 10.135, 9.924], [-4.514, 2.027, 9.924], [-7.523, -0.869, 9.924], [-10.533, -3.764, 9.924], [-2.508, -0.29, 9.924], [-6.52, 4.344, 9.924], [-9.53, 1.448, 9.924], [-1.505, 4.923, 9.924], [-8.025, 2.896, 9.964], [-10.031, 5.212, 9.964], [-2.006, 8.687, 9.964], [-5.016, 5.792, 9.964], [-9.028, -2.317, 9.964], [-1.003, 1.158, 9.964], [-4.012, -1.738, 9.964], [-7.022, 8.108, 9.964], [-11.034, 0.0, 9.964], [-3.009, 3.475, 9.964], [-6.019, 0.579, 9.964], [-1.003, 7.529, 8.368], [-3.009, 9.846, 8.368], [-6.019, 6.95, 8.368], [-9.028, 4.054, 8.368], [-2.006, 2.317, 8.368], [-5.016, -0.579, 8.368], [-8.025, -3.475, 8.368], [0.0, 0.0, 8.368], [-4.012, 4.633, 8.368], [-7.022, 1.738, 8.368], [-10.031, -1.158, 8.368], [-5.517, 3.185, 8.442], [-7.523, 5.502, 8.442], [-10.533, 2.606, 8.442], [-2.508, 6.081, 8.442], [-6.52, -2.027, 8.442], [-9.53, -4.923, 8.442], [-1.505, 11.294, 8.442], [-4.514, 8.398, 8.442], [-8.527, 0.29, 8.442], [-0.502, 3.764, 8.442], [-3.511, 0.869, 8.442], [-9.53, 1.448, 7.156], [-0.502, 10.135, 7.156], [-3.511, 7.239, 7.156], [-6.52, 4.344, 7.156], [-10.533, -3.764, 7.156], [-2.508, -0.29, 7.156], [-5.517, 9.556, 7.156], [-8.527, 6.66, 7.156], [-1.505, 4.923, 7.156], [-4.514, 2.027, 7.156], [-7.523, -0.869, 7.156], [-3.009, 3.475, 7.009], [-5.016, 5.792, 7.009], [-8.025, 2.896, 7.009], [0.0, 6.371, 7.009], [-4.012, -1.738, 7.009], [-7.022, 8.108, 7.009], [-10.031, 5.212, 7.009], [-2.006, 8.687, 7.009], [-6.019, 0.579, 7.009], [-9.028, -2.317, 7.009], [-1.003, 1.158, 7.009]]}}, {"contact_thickness": "7 planes", "contact_strains": [0.0392, -0.0255], "area_A2": 140.59, "weight": 0.5, "values": {"electron_barrier_eV": 0.318, "hole_barrier_eV": 1.668, "work_function_of_slab_underside_eV": 3.115, "vacuum_level_change_on_adding_sheet_eV": 2.089, "rigid_work_of_separation_J_per_m2": 1.749, "spacing_between_outer_planes_A": 2.409}, "largest_force_eV_per_A": 0.015, "structure_from_learned_potential": {"cell_A": [[-0.0, 12.741, 0.0], [-11.034, -6.371, 0.0], [0.0, 0.0, 28.373]], "symbols": ["Zr", "S", "S", "Zr", "S", "S", "Zr", "S", "S", "Zr", "S", "S", "Zr", "S", "S", "Zr", "S", "S", "Zr", "S", "S", "Zr", "S", "S", "Zr", "S", "S", "Zr", "S", "S", "Zr", "S", "S", "Zr", "S", "S", "Ti", "Ti", "Ti", "Ti", "Ti", "Ti", "Ti", "Ti", "Ti", "Ti", "Ti", "N", "N", "N", "N", "N", "N", "N", "N", "N", "N", "N", "Ti", "Ti", "Ti", "Ti", "Ti", "Ti", "Ti", "Ti", "Ti", "Ti", "Ti", "N", "N", "N", "N", "N", "N", "N", "N", "N", "N", "N", "Ti", "Ti", "Ti", "Ti", "Ti", "Ti", "Ti", "Ti", "Ti", "Ti", "Ti", "N", "N", "N", "N", "N", "N", "N", "N", "N", "N", "N", "Ti", "Ti", "Ti", "Ti", "Ti", "Ti", "Ti", "Ti", "Ti", "Ti", "Ti", "N", "N", "N", "N", "N", "N", "N", "N", "N", "N", "N", "Ti", "Ti", "Ti", "Ti", "Ti", "Ti", "Ti", "Ti", "Ti", "Ti", "Ti", "N", "N", "N", "N", "N", "N", "N", "N", "N", "N", "N", "Ti", "Ti", "Ti", "Ti", "Ti", "Ti", "Ti", "Ti", "Ti", "Ti", "Ti", "N", "N", "N", "N", "N", "N", "N", "N", "N", "N", "N", "Ti", "Ti", "Ti", "Ti", "Ti", "Ti", "Ti", "Ti", "Ti", "Ti", "Ti", "N", "N", "N", "N", "N", "N", "N", "N", "N", "N", "N"], "positions_A": [[-19.975, 3.449, 20.04], [-20.102, 5.66, 21.355], [-18.323, 4.464, 18.426], [-16.401, 3.416, 19.735], [-16.185, 5.597, 21.033], [-14.746, 4.458, 17.945], [-18.245, 6.598, 19.883], [-18.128, 8.752, 21.281], [-16.638, 7.548, 18.06], [-20.003, 9.853, 19.893], [-20.106, 11.976, 21.331], [-18.214, 10.871, 18.413], [-14.543, 6.634, 19.354], [-14.422, 8.653, 20.908], [-12.417, 7.684, 17.975], [-16.383, 9.724, 19.707], [-16.196, 11.833, 21.18], [-14.529, 10.793, 18.139], [-18.169, 12.939, 19.993], [-18.067, 15.133, 21.373], [-16.502, 13.938, 18.267], [-10.713, 6.698, 19.693], [-10.949, 8.76, 21.193], [-8.793, 7.794, 18.461], [-12.582, 9.823, 19.563], [-12.683, 11.901, 21.04], [-10.615, 10.98, 18.29], [-14.512, 12.982, 19.644], [-14.401, 15.153, 20.945], [-12.652, 14.088, 18.127], [-10.788, 13.102, 19.78], [-11.001, 15.262, 21.109], [-8.954, 14.164, 18.397], [-12.646, 16.318, 19.434], [-12.734, 18.363, 20.87], [-10.56, 17.392, 18.082], [-0.068, -0.043, 15.918], [-1.976, 2.295, 15.772], [-4.931, -0.524, 15.916], [-8.027, -3.47, 15.836], [-1.015, 7.537, 15.745], [-3.999, 4.63, 15.738], [-6.965, 1.724, 15.836], [-10.054, -1.186, 15.802], [-3.03, 9.878, 15.768], [-5.996, 6.985, 15.796], [-9.097, 4.058, 15.863], [-4.473, 8.426, 15.752], [-6.497, -2.031, 15.774], [-9.552, -4.917, 15.781], [-1.506, 11.303, 15.77], [-5.509, 3.21, 15.774], [-8.53, 0.249, 15.809], [-0.538, 3.737, 15.752], [-3.508, 0.865, 15.772], [-7.512, 5.55, 15.806], [-10.542, 2.586, 15.79], [-2.509, 6.076, 15.738], [-8.55, 6.67, 14.53], [-10.529, -3.78, 14.492], [-2.507, -0.286, 14.457], [-5.522, 9.578, 14.493], [-9.507, 1.435, 14.516], [-1.506, 4.922, 14.472], [-4.518, 2.034, 14.477], [-7.503, -0.874, 14.526], [-0.501, 10.136, 14.476], [-3.509, 7.246, 14.472], [-6.551, 4.363, 14.52], [-2.0, 8.684, 14.439], [-4.015, -1.725, 14.442], [-7.029, 8.118, 14.493], [-10.034, 5.206, 14.481], [-3.011, 3.477, 14.438], [-6.014, 0.584, 14.473], [-9.021, -2.324, 14.494], [-0.998, 1.148, 14.445], [-5.028, 5.807, 14.46], [-8.028, 2.898, 14.501], [0.013, 6.356, 14.462], [-6.019, 6.95, 12.937], [-8.025, -3.475, 12.937], [0.0, 12.741, 12.937], [-3.009, 9.846, 12.937], [-7.022, 1.738, 12.937], [-10.031, -1.158, 12.937], [-2.006, 2.317, 12.937], [-5.016, -0.579, 12.937], [-9.028, 4.054, 12.937], [-1.003, 7.529, 12.937], [-4.012, 4.633, 12.937], [-10.533, 2.606, 12.904], [-1.505, 11.294, 12.904], [-4.514, 8.398, 12.904], [-7.523, 5.502, 12.904], [-0.502, 3.764, 12.904], [-3.511, 0.869, 12.904], [-6.52, -2.027, 12.904], [-9.53, -4.923, 12.904], [-2.508, 6.081, 12.904], [-5.517, 3.185, 12.904], [-8.527, 0.29, 12.904], [-3.511, 7.239, 11.429], [-5.517, -3.185, 11.429], [-8.527, 6.66, 11.429], [-0.502, 10.135, 11.429], [-4.514, 2.027, 11.429], [-7.523, -0.869, 11.429], [-10.533, -3.764, 11.429], [-2.508, -0.29, 11.429], [-6.52, 4.344, 11.429], [-9.53, 1.448, 11.429], [-1.505, 4.923, 11.429], [-8.025, 2.896, 11.436], [-10.031, 5.212, 11.436], [-2.006, 8.687, 11.436], [-5.016, 5.792, 11.436], [-9.028, -2.317, 11.436], [-1.003, 1.158, 11.436], [-4.012, -1.738, 11.436], [-7.022, 8.108, 11.436], [-11.034, 0.0, 11.436], [-3.009, 3.475, 11.436], [-6.019, 0.579, 11.436], [-1.003, 7.529, 9.931], [-3.009, 9.846, 9.931], [-6.019, 6.95, 9.931], [-9.028, 4.054, 9.931], [-2.006, 2.317, 9.931], [-5.016, -0.579, 9.931], [-8.025, -3.475, 9.931], [0.0, 0.0, 9.931], [-4.012, 4.633, 9.931], [-7.022, 1.738, 9.931], [-10.031, -1.158, 9.931], [-5.517, 3.185, 9.96], [-7.523, 5.502, 9.96], [-10.533, 2.606, 9.96], [-2.508, 6.081, 9.96], [-6.52, -2.027, 9.96], [-9.53, -4.923, 9.96], [-1.505, 11.294, 9.96], [-4.514, 8.398, 9.96], [-8.527, 0.29, 9.96], [-0.502, 3.764, 9.96], [-3.511, 0.869, 9.96], [-9.53, 1.448, 8.383], [-0.502, 10.135, 8.383], [-3.511, 7.239, 8.383], [-6.52, 4.344, 8.383], [-10.533, -3.764, 8.383], [-2.508, -0.29, 8.383], [-5.517, 9.556, 8.383], [-8.527, 6.66, 8.383], [-1.505, 4.923, 8.383], [-4.514, 2.027, 8.383], [-7.523, -0.869, 8.383], [-3.009, 3.475, 8.428], [-5.016, 5.792, 8.428], [-8.025, 2.896, 8.428], [0.0, 6.371, 8.428], [-4.012, -1.738, 8.428], [-7.022, 8.108, 8.428], [-10.031, 5.212, 8.428], [-2.006, 8.687, 8.428], [-6.019, 0.579, 8.428], [-9.028, -2.317, 8.428], [-1.003, 1.158, 8.428], [-7.022, 1.738, 7.163], [-9.028, 4.054, 7.163], [-1.003, 7.529, 7.163], [-4.012, 4.633, 7.163], [-8.025, -3.475, 7.163], [-11.034, -6.371, 7.163], [-3.009, 9.846, 7.163], [-6.019, 6.95, 7.163], [-10.031, -1.158, 7.163], [-2.006, 2.317, 7.163], [-5.016, -0.579, 7.163], [-0.502, 3.764, 7.0], [-2.508, 6.081, 7.0], [-5.517, 3.185, 7.0], [-8.527, 0.29, 7.0], [-1.505, 11.294, 7.0], [-4.514, 8.398, 7.0], [-7.523, 5.502, 7.0], [-10.533, 2.606, 7.0], [-3.511, 0.869, 7.0], [-6.52, -2.027, 7.0], [-9.53, -4.923, 7.0]]}, "structure_after_dft": {"cell_A": [[-0.0, 12.741, 0.0], [-11.034, -6.371, 0.0], [0.0, 0.0, 28.373]], "symbols": ["Zr", "S", "S", "Zr", "S", "S", "Zr", "S", "S", "Zr", "S", "S", "Zr", "S", "S", "Zr", "S", "S", "Zr", "S", "S", "Zr", "S", "S", "Zr", "S", "S", "Zr", "S", "S", "Zr", "S", "S", "Zr", "S", "S", "Ti", "Ti", "Ti", "Ti", "Ti", "Ti", "Ti", "Ti", "Ti", "Ti", "Ti", "N", "N", "N", "N", "N", "N", "N", "N", "N", "N", "N", "Ti", "Ti", "Ti", "Ti", "Ti", "Ti", "Ti", "Ti", "Ti", "Ti", "Ti", "N", "N", "N", "N", "N", "N", "N", "N", "N", "N", "N", "Ti", "Ti", "Ti", "Ti", "Ti", "Ti", "Ti", "Ti", "Ti", "Ti", "Ti", "N", "N", "N", "N", "N", "N", "N", "N", "N", "N", "N", "Ti", "Ti", "Ti", "Ti", "Ti", "Ti", "Ti", "Ti", "Ti", "Ti", "Ti", "N", "N", "N", "N", "N", "N", "N", "N", "N", "N", "N", "Ti", "Ti", "Ti", "Ti", "Ti", "Ti", "Ti", "Ti", "Ti", "Ti", "Ti", "N", "N", "N", "N", "N", "N", "N", "N", "N", "N", "N", "Ti", "Ti", "Ti", "Ti", "Ti", "Ti", "Ti", "Ti", "Ti", "Ti", "Ti", "N", "N", "N", "N", "N", "N", "N", "N", "N", "N", "N", "Ti", "Ti", "Ti", "Ti", "Ti", "Ti", "Ti", "Ti", "Ti", "Ti", "Ti", "N", "N", "N", "N", "N", "N", "N", "N", "N", "N", "N"], "positions_A": [[-19.957, 3.453, 20.062], [-20.139, 5.681, 21.307], [-18.318, 4.465, 18.42], [-16.383, 3.426, 19.727], [-16.213, 5.614, 21.024], [-14.74, 4.484, 17.932], [-18.274, 6.603, 19.87], [-18.157, 8.75, 21.282], [-16.614, 7.592, 18.068], [-20.012, 9.859, 19.868], [-20.112, 11.986, 21.305], [-18.189, 10.907, 18.428], [-14.536, 6.623, 19.371], [-14.409, 8.672, 20.884], [-12.424, 7.666, 17.955], [-16.398, 9.736, 19.74], [-16.195, 11.836, 21.208], [-14.578, 10.835, 18.157], [-18.149, 12.958, 20.016], [-18.066, 15.151, 21.393], [-16.509, 13.965, 18.285], [-10.7, 6.697, 19.657], [-10.952, 8.769, 21.156], [-8.764, 7.808, 18.45], [-12.582, 9.832, 19.517], [-12.649, 11.901, 21.008], [-10.584, 10.936, 18.257], [-14.494, 12.999, 19.66], [-14.399, 15.164, 20.954], [-12.705, 14.091, 18.098], [-10.813, 13.114, 19.638], [-10.987, 15.228, 21.058], [-8.902, 14.197, 18.34], [-12.654, 16.315, 19.407], [-12.705, 18.368, 20.856], [-10.562, 17.365, 18.062], [-0.068, -0.02, 15.901], [-1.985, 2.303, 15.791], [-4.945, -0.558, 15.884], [-8.031, -3.473, 15.881], [-1.014, 7.531, 15.773], [-3.996, 4.631, 15.77], [-6.98, 1.72, 15.852], [-10.038, -1.192, 15.831], [-3.025, 9.844, 15.797], [-6.006, 6.991, 15.837], [-9.098, 4.047, 15.869], [-4.481, 8.423, 15.742], [-6.492, -2.024, 15.756], [-9.558, -4.925, 15.755], [-1.505, 11.301, 15.758], [-5.514, 3.206, 15.766], [-8.526, 0.246, 15.775], [-0.532, 3.739, 15.731], [-3.506, 0.867, 15.761], [-7.524, 5.54, 15.776], [-10.538, 2.591, 15.775], [-2.508, 6.078, 15.724], [-8.543, 6.666, 14.531], [-10.528, -3.78, 14.491], [-2.506, -0.294, 14.469], [-5.525, 9.572, 14.493], [-9.513, 1.438, 14.511], [-1.5, 4.917, 14.476], [-4.511, 2.026, 14.483], [-7.506, -0.876, 14.524], [-0.509, 10.139, 14.476], [-3.511, 7.244, 14.476], [-6.545, 4.352, 14.533], [-1.997, 8.681, 14.435], [-4.008, -1.733, 14.454], [-7.031, 8.121, 14.488], [-10.041, 5.21, 14.488], [-3.017, 3.481, 14.438], [-6.012, 0.581, 14.48], [-9.019, -2.328, 14.48], [-1.004, 1.148, 14.45], [-5.032, 5.807, 14.462], [-8.029, 2.894, 14.495], [0.017, 6.352, 14.461], [-6.019, 6.95, 12.959], [-8.025, -3.475, 12.959], [0.0, 12.741, 12.959], [-3.009, 9.846, 12.959], [-7.022, 1.738, 12.959], [-10.031, -1.158, 12.959], [-2.006, 2.317, 12.959], [-5.016, -0.579, 12.959], [-9.028, 4.054, 12.959], [-1.003, 7.529, 12.959], [-4.012, 4.633, 12.959], [-10.533, 2.606, 12.9], [-1.505, 11.294, 12.9], [-4.514, 8.398, 12.9], [-7.523, 5.502, 12.9], [-0.502, 3.764, 12.9], [-3.511, 0.869, 12.9], [-6.52, -2.027, 12.9], [-9.53, -4.923, 12.9], [-2.508, 6.081, 12.9], [-5.517, 3.185, 12.9], [-8.527, 0.29, 12.9], [-3.511, 7.239, 11.44], [-5.517, -3.185, 11.44], [-8.527, 6.66, 11.44], [-0.502, 10.135, 11.44], [-4.514, 2.027, 11.44], [-7.523, -0.869, 11.44], [-10.533, -3.764, 11.44], [-2.508, -0.29, 11.44], [-6.52, 4.344, 11.44], [-9.53, 1.448, 11.44], [-1.505, 4.923, 11.44], [-8.025, 2.896, 11.44], [-10.031, 5.212, 11.44], [-2.006, 8.687, 11.44], [-5.016, 5.792, 11.44], [-9.028, -2.317, 11.44], [-1.003, 1.158, 11.44], [-4.012, -1.738, 11.44], [-7.022, 8.108, 11.44], [-11.034, 0.0, 11.44], [-3.009, 3.475, 11.44], [-6.019, 0.579, 11.44], [-1.003, 7.529, 9.935], [-3.009, 9.846, 9.935], [-6.019, 6.95, 9.935], [-9.028, 4.054, 9.935], [-2.006, 2.317, 9.935], [-5.016, -0.579, 9.935], [-8.025, -3.475, 9.935], [0.0, 0.0, 9.935], [-4.012, 4.633, 9.935], [-7.022, 1.738, 9.935], [-10.031, -1.158, 9.935], [-5.517, 3.185, 9.972], [-7.523, 5.502, 9.972], [-10.533, 2.606, 9.972], [-2.508, 6.081, 9.972], [-6.52, -2.027, 9.972], [-9.53, -4.923, 9.972], [-1.505, 11.294, 9.972], [-4.514, 8.398, 9.972], [-8.527, 0.29, 9.972], [-0.502, 3.764, 9.972], [-3.511, 0.869, 9.972], [-9.53, 1.448, 8.371], [-0.502, 10.135, 8.371], [-3.511, 7.239, 8.371], [-6.52, 4.344, 8.371], [-10.533, -3.764, 8.371], [-2.508, -0.29, 8.371], [-5.517, 9.556, 8.371], [-8.527, 6.66, 8.371], [-1.505, 4.923, 8.371], [-4.514, 2.027, 8.371], [-7.523, -0.869, 8.371], [-3.009, 3.475, 8.442], [-5.016, 5.792, 8.442], [-8.025, 2.896, 8.442], [0.0, 6.371, 8.442], [-4.012, -1.738, 8.442], [-7.022, 8.108, 8.442], [-10.031, 5.212, 8.442], [-2.006, 8.687, 8.442], [-6.019, 0.579, 8.442], [-9.028, -2.317, 8.442], [-1.003, 1.158, 8.442], [-7.022, 1.738, 7.164], [-9.028, 4.054, 7.164], [-1.003, 7.529, 7.164], [-4.012, 4.633, 7.164], [-8.025, -3.475, 7.164], [-11.034, -6.371, 7.164], [-3.009, 9.846, 7.164], [-6.019, 6.95, 7.164], [-10.031, -1.158, 7.164], [-2.006, 2.317, 7.164], [-5.016, -0.579, 7.164], [-0.502, 3.764, 7.018], [-2.508, 6.081, 7.018], [-5.517, 3.185, 7.018], [-8.527, 0.29, 7.018], [-1.505, 11.294, 7.018], [-4.514, 8.398, 7.018], [-7.523, 5.502, 7.018], [-10.533, 2.606, 7.018], [-3.511, 0.869, 7.018], [-6.52, -2.027, 7.018], [-9.53, -4.923, 7.018]]}}], "notes_on_the_results": {"notes": ["in the first cell, the atoms of the sheet's lowest plane lie from 2.13 to 2.66 Å over the contact's top plane, and the barriers are means over places that differ by up to 0.27 eV", "in the second cell, the atoms of the sheet's lowest plane lie from 2.14 to 2.65 Å over the contact's top plane, and the barriers are means over places that differ by up to 0.26 eV", "the sheet is chemically bound, by over 1 J/m², so mixed states may lie in its gap, and the barriers only say where the free sheet's edges would lie"]}, "run_times": ["starting structure from the learned potential PET-MAD, 2 runs (168 to 190 atoms): 110 to 134 s each on 16 vCPUs (AMD EPYC).", "r²SCAN+rVV10 relaxation in our DFT code, 2 runs (168 to 190 atoms): 892 to 1,021 s each on 60 vCPUs (AMD EPYC, Intel Xeon).", "r²SCAN+rVV10 single point in our DFT code, 2 runs (168 to 190 atoms): 196 to 241 s each on 60 vCPUs (AMD EPYC).", "r²SCAN+rVV10 single points on the whole and its two parts in our DFT code, 2 runs (168 to 190 atoms): 245 to 260 s each on 60 vCPUs (AMD EPYC)."]}